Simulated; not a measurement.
{"formula": "La4Y5", "space_group": "I4/mmm", "property": "plasma frequency and Fermi velocity", "method": {"name": "r²SCAN", "program": "The DFT code and BoltzTraP2 26.3.1", "known_error": "In our tests on 28 metals, its plasma frequencies missed the measured ones by 13% in the median and were mostly too high, most of all in the magnets Fe and FeSn, at 1.7 and 2.6 times the measured."}, "notes": ["BoltzTraP2 interpolated the bands from 1170 irreducible k-points. The sums over the Fermi surface are at 300 K, without spin–orbit coupling. The plasma frequency is Drude's, unscreened. All electrons are taken to have one mean free path λ, which isn't calculated. Correlations that make electrons heavier are left out.", "These are the figures of the magnetic order that is given, and can change much with that order.", "The remaining notes are on the crystal's structure and ground state.", "r²SCAN can give a metal moments that are too large, or that the real one lacks, and can choose the wrong order."], "values": {"plasma_frequency_eV": 2.38, "rms_fermi_velocity_1e5_m_per_s": 2.9, "resistivity_times_mean_free_path_1e-16_ohm_m2": 27.3, "lowest_plasma_frequency_eV": 2.06, "highest_plasma_frequency_eV": 2.92, "resistivity_times_mean_free_path_along_best_axis_1e-16_ohm_m2": 18.0, "resistivity_times_mean_free_path_along_worst_axis_1e-16_ohm_m2": 36.8, "spin_polarisation_of_current_percent": 11}, "structure": {"cell": {"a": 10.974, "c": 5.366}, "sites": [["La", "8h", 0.3355, 0.3355, 0], ["Y", "2a", 0, 0, 0], ["Y", "8i", 0.3383, 0, 0]], "relaxed_in": "r²SCAN", "starting_structure": "a calculated one from the Alexandria database"}, "ground_state": {"method": "r²SCAN", "program": "dft", "energy_above_hull_meV_per_atom": 36, "magnetic_order": "ferrimagnetic"}, "notes_on_the_results": {"notes": ["The plasma frequency is 2.06 eV in the ab plane and 2.92 along c, with a root mean square of 2.38.", "The resistivity times λ is 36.8 × 10⁻¹⁶ Ω m² in the ab plane and 18.0 along c, with a harmonic mean of 27.3.", "The mean plasma frequency is 1.77 eV for the majority spin and 1.59 eV for the minority spin, which add in squares. In these sums the two spins have 0.57 and 0.36 states per eV and atom, with root-mean-square velocities of 2.76 and 3.11 × 10⁵ m/s. With one relaxation time, the current's spin polarisation is 11%, in favour of the majority spin."]}, "run_times": {"this_property": ["r²SCAN single point with band energies, 10 runs (9 atoms, 320 k-points, spin-polarised): from 23 s (bands at 42 k-points) to 68 s (bands at 585 k-points) on 16 vCPUs (AMD EPYC), summing to 7.9 min.", "BoltzTraP2, band interpolation and Boltzmann transport, 5 runs (9 atoms): from 5 s (18 bands, 42 irreducible k-points) to 15 s (21 bands, 1,170 irreducible k-points) on 4 vCPUs (AMD EPYC), summing to 37 s.", "Together these used 2.1 vCPU-hours."]}}